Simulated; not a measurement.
{"formula": "Sc6SnSi2Se3", "space_group": "C2/m", "property": "optical response and colour of a metal", "method": {"name": "r²SCAN", "program": "dft", "known_error": "In our tests on 21 metals, its reflectance near 633 nm missed the measured one by 4 percentage points in the median, but by 19 to 28 in copper, TiN and AuAl₂, and in an earlier test by 38 in VN."}, "notes": ["The spectrum is that of independent particles, without local fields or spin–orbit coupling. The free electrons' damping isn't calculated, but taken as 0.1 eV. The transitions between bands are smeared by 0.1 eV, and their lifetimes, which would smooth peaks and dips, are left out.", "A reflectance is a flat surface's at normal incidence, and the colour is that of its mirror reflection in daylight. They and ε are means over polarisations. The film is free-standing and has that mean ε, and the sunlight is AM1.5G. The sphere is far smaller than the wavelength, and a value for a range is a mean over photon energy.", "The lowest plasmon is taken as the first energy at which ε₁ rises through zero with an ε₂ under 2, or under 5 if that zero is sharp. The strongest peak of energy loss can lie far higher. Over 8 eV ε₁ often grazes zero, so the plasmon can be many eV wide, and another zero could have counted. Its energy hasn't been tested against measurement."], "values": {"unscreened_plasma_energy_of_free_electrons_eV": 2.42, "least_unscreened_plasma_energy_over_polarisations_eV": 2.16, "polarisation_of_plasmon_and_onset": "in the direction in which the crystal conducts best", "lowest_plasmon_eV": 16.45, "interband_onset_eV": null, "reflectance_percent": {"450 nm": 38, "550 nm": 42, "633 nm": 43, "650 nm": 43}, "permittivity_at_633_nm": {"ε1": 3.7, "ε2": 13}, "interband_ε2": {"0.5 eV": 21, "0.75 eV": 17, "1 eV": 17, "1.25 eV": 18, "1.5 eV": 18, "2 eV": 13, "3 eV": 9.9, "5 eV": 8.1}, "colour_CIELAB": {"L*": 70, "a*": 0, "b*": 4, "C*": 4}, "sunlight_absorbed_by_an_opaque_piece_percent": 55, "daylight_through_a_10_nm_film_percent": 35, "width_of_hyperbolic_range_eV": 0.0, "absorption_of_a_small_sphere_in_water_um2_per_um3": {"400 to 700 nm": 17, "700 to 1350 nm": 6.4}, "mean_interband_ε2_from_800_to_2500_nm": 18}, "structure": {"cell": {"a": 17.241, "b": 3.877, "c": 7.964, "beta": 104.59}, "sites": [["Sc", "4i", 0.171, 0, 0.0981], ["Sc", "4i", 0.1722, 0, 0.5742], ["Sc", "4i", 0.4959, 0, 0.7378], ["Sn", "2a", 0, 0, 0], ["Si", "4i", 0.3335, 0, 0.6665], ["Se", "2c", 0, 0, 0.5], ["Se", "4i", 0.3342, 0, 0.1687]], "relaxed_in": "r²SCAN", "starting_structure": "a calculated one from the Alexandria database"}, "ground_state": {"method": "r²SCAN", "program": "dft", "energy_above_hull_meV_per_atom": 70, "magnetic_order": "none"}, "notes_on_the_results": {"notes": ["The free electrons' plasma energy is 2.42 eV (2.7 at 38° from a, 2.4 along b and 2.2 at 24° from c). The plasmon is given for light polarised in the direction in which the crystal conducts best. That polarisation's ε₁ first rises through zero at 0.54 eV, but with an ε₂ of 29 that is too damped to count as a plasmon. The lowest zero that is sharp, or has little loss, is the plasmon at 16.45 eV.", "Up to 8 eV, the mean ε₂ of the transitions between bands has a local peak of 6.1 at 7.6 eV. For light polarised in the direction in which the crystal conducts best, the ε₂ of the transitions between bands is already over 1 at 0.3 eV, the lowest energy that is looked at, so no onset is given. A clear window, in which it stays under 1 just above the plasmon, is looked for only where the plasmon lies under 5 eV.", "At 633 nm, depending on the polarisation, the reflectance runs from 41 to 45%, a contrast of 4 points.", "The absorption of a small sphere of it in water has no strong, clear peak between 0.5 and 5 eV, but rises to 48 μm² per μm³ by 5 eV. The sphere's plasmon needs ε₁ near −3.5 and a small ε₂.", "From 5.64 eV to 6.38 eV, ε₁ is negative for one polarisation and positive for another, and that is the widest of several such stretches. But to count as hyperbolic it has to be larger in size than ε₂ in both, and no such range is 0.05 eV wide. Within that stretch it comes nearest at 5.90 eV, where ε is −1.4 + 7.3i along b and 1.2 + 6.6i at 35° from c."]}, "run_times": {"this_property": ["r²SCAN single point with independent-particle optics (12 atoms, 270 k-points, 173 bands, k·p interpolation between the k-points): 50 s on 16 vCPUs (AMD EPYC)."]}}